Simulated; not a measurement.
{"property": "adsorption energy", "adsorbate": "MeOH", "adsorbate_name": "methanol", "adsorbate_formula": "CH4O", "surface": "bare NiO(100)", "series": ["Adsorption of water and the alcohols, ROH, on bare NiO(100), changing the group R", "Adsorption of MeOH on bare oxides, changing the oxide"], "definition": "The energy of the slab with one adsorbate, less those of the relaxed clean slab and the free adsorbate, so that a negative one means binding. It has no zero-point, thermal or spin–orbit term.", "method": "Plane-wave PAW DFT, with a dipole correction and Gaussian smearing of 0.01 eV, extrapolated to none. r²SCAN+rVV10 relaxed the slabs at a cutoff of 570 eV with the Γ point. rev-vdW-DF2, RPBE-D3 and HSE06-D3 are self-consistent single points on those structures, at 510 eV. D3 is the dftd3 library's, with zero damping for RPBE and Becke–Johnson damping for HSE06. The free adsorbate is in a box, at Γ. The DFT code's cutoffs are the middle of a smooth edge, and its single points have its search for lower electronic states. Its runs with the adsorbate are spin-polarised, with a free moment.", "slab": "The slab was cut from the bulk crystal, with 3 planes, of which the lowest is held. Its (111) planes of Ni have opposed moments, and the lattice is cubic, at that state's relaxed volume. Its back is bare and relaxed. Its cell has 48 Ni and 48 O, and one adsorbate on one side, which is 0.73 per nm².", "search": "The learned potential PET-MAD with D3, the learned potential PET-OMat with D3 and another learned potential proposed poses from 288 starts and 96 further moves. DFT took a few steps in 10 trials, and went on to relax 5. The search was for the whole molecule, and didn't look for its reactions, whose products may lie much lower. Starts were put in contact, so a barrier may lie between the gas and a structure here.", "known_errors": "Against 25 measured energies of small molecules on bare MgO, TiO₂ and ZnO, r²SCAN+rVV10 passed our check. It missed them by 0.12 eV on average (20% of their mean), always binding too strongly, and changes between like cases by 0.08 eV (23%). The other methods' errors in the energies were 9% in rev-vdW-DF2, 17% in RPBE-D3, 24% in HSE06-D3 and 19% in ωB97M-V. None of those faces was magnetic, so this case counts as unchecked. In 76 adsorptions of molecules on silicon and, less often, its oxide and nitride, mostly weak ones, the mean differences from our values corrected to CCSD(T) were 8% (0.05 eV) for r²SCAN+rVV10, 10% for rev-vdW-DF2, 12% for ωB97M-V, 15% for RPBE-D3 and 17% for HSE06-D3. In 70 random cases, two searches that were at least as thorough as this one differed by over 0.05 eV in five (by up to 1.2 eV, or about 50%), and in a sixth only one of them found a minimum with the molecule whole. So a lower structure is missed in a few per cent or more. In 25 cases, 1.3 to 2 times the area moved the energy by 0.02 eV on average (1%), and 0.19 at most. In 27 cases on nine crystalline faces, a slab half as thick again moved it by 0.01 eV on average (1%) and 0.08 at most, but on rutile TiO₂(110) the thickness moved it by up to 0.3 eV (12%).", "notes": ["No Hubbard U is applied to Ni."], "adsorption_energy_eV": {"r²SCAN+rVV10": -0.87, "rev-vdW-DF2": -0.73, "RPBE-D3": -0.65, "HSE06-D3": -0.73}, "agreement": "The 4 functionals agree on the sign. They span 0.22 eV, or 25% of r²SCAN+rVV10's value.", "log10_of_the_desorption_rate_per_s": {"about": "Only an estimate, which takes the binding energy for the barrier. Its prefactor of 1e15 per second is assumed, and could be off by two or three powers of ten. Each 0.1 eV of error in the energy is about another, and r²SCAN+rVV10 mostly binds too strongly, so the true rate is probably higher, and may lie outside the range. A reaction may come first.", "150 °C": {"r²SCAN+rVV10": 5, "range_over_the_functionals": [5, 7]}, "300 °C": {"r²SCAN+rVV10": 7, "range_over_the_functionals": [7, 9]}}, "in_r²SCAN+rVV10": {"geometry": {"about": "A bond here is a distance within 0.4 Å of the sum of two covalent radii, or 0.3 Å with H.", "binding": "Its O is bonded to 1 Ni of the surface.", "bonds_to_the_surface": {"adsorbate O (which had bonds to 1 C and 1 H) to surface Ni (which had bonds to 5 O)": {"ang": [2.08], "bond_index_ICOBI": [0.19]}}, "height_of_its_lowest_O_over_the_outermost_Ni_and_O_ang": 2.13, "its_most_changed_bonds_free_and_adsorbed_ang": {"C–O": [[1.42, 1.434]], "O–H": [[0.96, 0.97]], "C–H": [[1.095, 1.089], [1.095, 1.092], [1.088, 1.091]]}, "angles_free_and_adsorbed_deg": {"at its bonded O": [[108.1], [110.4]]}, "largest_move_in_the_slab_but_for_H_ang": {"Ni": 0.08}, "shortest_distance_to_its_periodic_images_ang": 9.47}, "parts_of_the_energy_eV": {"straining_the_slab": 0.06, "straining_the_adsorbate": 0.01, "joining_the_two_in_those_shapes": -0.94}, "rVV10's_term_within_the_whole_eV": -0.2, "bader_charges_e": {"net_on_the_adsorbate's_atoms": 0.03, "at_its_closest_bonds_before_and_after": {"adsorbate O (which had bonds to 1 C and 1 H)": [-1.11, -1.13], "surface Ni (which had bonds to 5 O)": [1.25, 1.28]}}, "dipole_of_the_free_adsorbate_debye": 1.6, "shift_of_the_vacuum_level_on_adsorption_eV": -0.38, "moments_muB": {"free_adsorbate": 0.0, "clean_slab": 0.0, "slab_with_the_adsorbate": 0.0, "of_which_on_the_adsorbate_by_hirshfeld": 0.03, "sum_of_the_slab's_atoms'_sizes_clean_and_covered": [77.9, 78.0]}, "vibrations": {"about": "Harmonic and unscaled. The slab is fixed but for atoms bonded to the adsorbate (unless 6.5 or more times as heavy as their partner), so some modes are partly the slab's. The zero-point change is with all of it fixed. The adsorbed list has only modes with over 12% of their kinetic energy on the adsorbate. Modes against the surface are rough, and those under 100 cm⁻¹ aren't listed.", "free_per_cm": [3829, 3113, 3035, 2982, 1507, 1494, 1472, 1373, 1172, 1082, 1041, 301], "adsorbed_per_cm": [3668, 3121, 3088, 3011, 1498, 1483, 1453, 1342, 1169, 1077, 1022, 604, 320, 237, 192, 162, 153, 119], "change_of_zero_point_energy_on_adsorption_eV": 0.06}, "structure": {"about": "In Å, from the slab's nearest atom, with z along the outward normal.", "cell_ang": [[11.737, 0.0, 0.0], [0.0, 11.737, 0.0], [0.0, 0.0, 21.0]], "adsorbate": ["C -0.39 -0.98 2.86", "O -0.16 0.20 2.06", "H -1.24 -1.54 2.48", "H 0.51 -1.58 2.77", "H -0.54 -0.70 3.90", "H -0.96 0.74 2.02"], "nearest_atoms_of_the_slab": ["Ni 0.00 0.00 0.00", "O -1.51 1.49 -0.02", "O -1.51 -1.48 -0.07", "O 1.47 -1.48 -0.06", "O 1.47 1.49 -0.08", "Ni -2.97 0.00 -0.09", "Ni -0.02 -2.93 -0.08", "Ni -0.02 2.94 -0.08", "Ni -2.96 -2.94 -0.08", "Ni -2.96 2.94 -0.07", "Ni 2.91 0.01 -0.07", "O -1.48 -4.40 -0.05"]}}, "orbital_levels_from_the_vacuum_eV": {"about": "A thin slab's edges differ from a thick crystal's, and may be those of either face. An empty level within 1.2 eV of the vacuum is left out.", "r²SCAN+rVV10": {"clean_slab_over_the_whole_zone": {"highest_filled": -4.78, "lowest_empty": -2.9}, "free_adsorbate": {"highest_filled": -6.6}, "with_the_adsorbate_on_the_mesh": {"highest_filled": -4.39, "lowest_empty": -2.54, "shares_of_those_on_the_adsorbate": [0.0, 0.02]}}, "HSE06": {"clean_slab_over_the_whole_zone": {"highest_filled": -5.59, "lowest_empty": -2.0}, "free_adsorbate": {"highest_filled": -7.58}, "with_the_adsorbate_on_the_mesh": {"highest_filled": -5.23, "lowest_empty": -1.69, "shares_of_those_on_the_adsorbate": [0.0, 0.08]}}}, "runs_below": "They are those on the slab with its adsorbate, and any that ran out of memory. The references' had like inputs, and are left out with their warnings. The first steps were stopped after six on purpose, which the DFT code can call a failure.", "run_times": ["relaxations with a learned potential, and not DFT (102 atoms): 32 s on one shared H100.", "search for poses with the learned potential PET-MAD-S 1.6.0 and D3 (102 atoms): 1,092 s on 16 vCPUs (AMD EPYC).", "search for poses with the learned potential PET-OMat-S 1.0.0 and D3 (102 atoms): 726 s on 16 vCPUs (AMD EPYC).", "r²SCAN+rVV10 first steps from several poses in the DFT code, 3 runs (102 atoms): 583 to 2,107 s each on 8 vCPUs (AMD EPYC, Intel Xeon).", "r²SCAN+rVV10 relaxation, 5 runs (102 atoms): 77 to 491 s each on 8 vCPUs (AMD EPYC, Intel Xeon).", "r²SCAN+rVV10 forces at displaced structures, for vibrations, in the DFT code (102 atoms): 3,416 s on 8 vCPUs (Intel Xeon).", "r²SCAN+rVV10 single point (102 atoms): 683 s on 8 vCPUs (Intel Xeon).", "rev-vdW-DF2 and RPBE single points (102 atoms): 596 s on 8 vCPUs (Intel Xeon).", "HSE06 single point (102 atoms): 2,134 s on 8 vCPUs (AMD EPYC)."]}